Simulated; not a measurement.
{"material": "amorphous SiO₂/largely crystalline HfO₂ with an oxide layer of 50% Dy and 50% In, at 3.6×10¹⁴ cations/cm²", "family": "thinner and thicker dipole layers between amorphous silica and largely crystalline hafnia", "design": {"dopant": "Dy", "codopant": "In", "share": 50, "cations": 4}, "added_cations_1e14_per_cm2": {"Dy": 1.81, "In": 1.81}, "method": "Learned potentials made this structure. NEP89 quenched the two films, and PET-MAD relaxed them, and then, with every mass set to 25 u, melted the middle of the stack at 5000 K, held it at 3200 K for 4.5 ps, cooled it to 1400 K in 9 ps and then to 100 K, and relaxed it. r²SCAN in our DFT code at 500 eV (PAW, Γ point, dipole correction) then relaxed it for up to 12 steps, towards 0.12 eV/Å. Atoms tagged 0 stayed where the potentials put them, and those tagged 2 moved as one body. The undoped stacks' and crystalline oxides' values were calculated beforehand in our DFT code, with the same PAW files. A threshold shift is the vacuum step of a blank, which is the same stack with a layer of HfO₂, less this stack's. The learned potential is poor for open 4f shells, so it melted Y in place of Dy, and only the DFT relaxation tells the two apart. There Dy is trivalent, with its 4f electrons held in the core, so their levels are left out of the gap. The blank's layer has as many cations as this one. What HSE06 adds to the blank is taken from a blank with eight. No cell was tested for whether bonds still join the silica to the hafnia.", "check_against_measurements": "At this dose the method failed its check. With La, Al and Y, mean shifts from the blank were 0.165 V off, where predicting no shift gives 0.166, though the three came out in the measured order. From the stack with no layer, which wasn't the check's zero, they were 0.05 V off. The measured values were interpolated or scaled from other doses, and the other elements and quantities are unchecked at this one. Measured with Dy alone, in other stacks: about −0.25 V from a 1 nm cap, of which an unknown share reached the interface (Van Elshocht et al., Journal of Vacuum Science and Technology B 27, 209, 2009). No measured shift was compared for In.", "limits": "There is no silicon channel, gate metal or fixed charge, and the layer was put at the interface by hand. The potentials have no explicit long-range electrostatics. PET-MAD's energies favour large dipoles more than r²SCAN's do, so it probably exaggerates differences between layers. The slab's free faces can set its gap. The melt's height is fixed by an assumed volume for each oxide, which the added thickness mostly repeats.", "note": "This is one small glass. Its step scatters from glass to glass by 0.6 to 1.2 V, depending on the layer, so only the mean of many is a prediction. A state's shares are as our DFT code divides it among the atoms, and another division would give other shares.", "caution": "Some of these results are doubtful; see the notes after them.", "zero_of_the_shifts": "The blank only adds HfO₂ to HfO₂, which should shift nothing, yet its vacuum step lies 0.21 ± 0.05 V from that of the stack with no layer, for an unknown cause. So the zero of these shifts is unsure by about that much, and those from the blank were mostly more negative than the measured ones. This layer's mean shift is negative from the blank and positive from the stack with no layer, so the calculation doesn't show which way it moves a threshold.", "threshold_shift_of_all_cells_V": {"mean": -0.118, "standard_error": 0.064, "cells": 128, "mean_from_the_stack_with_no_layer": 0.095}, "r2SCAN": {"vacuum_step_hafnia_less_silica_eV": -1.242, "slab_gap_eV": 4.284, "highest_filled_state_shares": {"O": 0.95, "Si": 0.0, "Hf": 0.05, "In": 0.0, "Dy": 0.0}, "lowest_empty_state_shares": {"O": 0.52, "Si": 0.02, "Hf": 0.39, "In": 0.07, "Dy": 0.01}, "threshold_shift_V": -0.838, "largest_force_left_eV_per_angstrom": 0.081, "dopants": {"Dy": {"effective_coordination_number": 5.72, "oxygen_bond_angstrom": 2.332, "share_of_its_oxygens_on_Si": 0.45, "share_of_its_oxygens_on_Hf": 0.73}, "In": {"effective_coordination_number": 4.81, "oxygen_bond_angstrom": 2.118, "share_of_its_oxygens_on_Si": 0.4, "share_of_its_oxygens_on_Hf": 0.7}}, "Si_O_Si_bridges": 38, "oxygens_on_one_Si": 20, "O_O_bonds": 0}, "structure_from_the_learned_potentials": {"cell_angstrom": [10.5, 10.5, 28.0], "elements": "O O O O O Si O Si O O O O Si O Si O Si O Si O O O O Si O Si Si Si O Si O O O Si O Si Si O Si Si O O Si O O Si O Si O O O O O O O Si Si O O O O Si O O O O O O Si O O Si O Hf O O O O Hf Hf O O Hf O O Hf O O Hf O Hf O O O O O Hf O Hf O O O O O O O Hf O O O Hf Hf Hf O O Hf O Hf Hf O O O Hf Hf Hf O O O O O O Hf Hf Hf O O Hf O O O O O O Hf O O In O Dy O Dy O O In", "tags": "0001011101010110011000000001011011100000001011011100110001011111101111011222212112112211212122221211222212212112211212122211112221121112111112121111111111", "positions_angstrom": [[1.98, 3.914, 8.011], [7.871, 2.614, 8.129], [5.545, 5.747, 6.633], [5.42, 8.637, 10.653], [4.013, 0.08, 6.053], [1.358, 1.895, 11.935], [4.43, 6.132, 10.061], [0.549, 4.928, 11.713], [9.98, 6.447, 5.251], [7.67, 0.62, 14.186], [4.756, 4.007, 8.401], [6.761, 0.89, 11.62], [0.583, 4.335, 8.741], [7.38, 9.75, 9.542], [4.116, 9.004, 11.532], [0.914, 9.46, 8.99], [7.845, 2.907, 6.514], [4.529, 3.801, 11.184], [2.015, 0.001, 9.61], [8.814, 4.104, 5.993], [8.344, 1.584, 5.678], [6.611, 7.559, 8.31], [1.002, 4.284, 5.597], [5.262, 9.753, 6.669], [1.362, 9.98, 6.477], [8.335, 0.04, 6.201], [10.143, 5.045, 6.092], [0.288, 1.111, 14.648], [5.351, 8.254, 6.046], [4.496, 0.177, 16.849], [2.818, 1.468, 12.403], [2.798, 0.661, 8.304], [6.913, 5.37, 12.224], [7.953, 10.482, 10.875], [2.986, 9.627, 10.571], [9.176, 7.733, 5.89], [5.084, 4.227, 6.831], [10.095, 8.07, 7.186], [2.203, 3.553, 6.423], [0.196, 9.522, 7.542], [6.27, 3.27, 6.263], [4.989, 9.603, 8.256], [6.956, 1.517, 13.083], [9.394, 0.018, 7.456], [8.921, 1.138, 10.233], [4.502, 4.594, 9.834], [2.123, 1.965, 6.118], [0.996, 6.764, 14.091], [8.543, 9.488, 11.975], [7.755, 2.995, 13.098], [6.756, 10.362, 6.54], [8.835, 9.25, 5.272], [6.23, 7.808, 14.321], [4.355, 9.87, 12.902], [10.26, 2.956, 8.913], [2.582, 0.539, 6.705], [6.294, 7.138, 6.763], [3.834, 7.604, 12.357], [7.734, 7.048, 6.082], [5.596, 2.093, 13.852], [8.092, 3.612, 10.502], [8.019, 4.248, 12.01], [4.364, 10.104, 15.296], [9.947, 7.195, 14.308], [1.237, 1.123, 10.504], [10.331, 5.324, 7.694], [9.523, 4.839, 12.247], [2.029, 8.037, 14.513], [8.776, 2.548, 9.468], [0.368, 0.075, 17.664], [3.7, 4.014, 6.015], [6.093, 8.845, 9.199], [7.071, 5.66, 17.831], [1.893, 7.297, 21.221], [5.39, 0.614, 22.749], [0.142, 0.928, 20.922], [5.389, 3.422, 22.687], [1.714, 2.265, 18.991], [8.893, 2.047, 21.216], [6.922, 1.012, 18.26], [7.742, 4.91, 15.276], [1.89, 0.615, 22.744], [3.558, 2.884, 18.529], [1.855, 0.628, 14.94], [5.394, 8.675, 22.695], [5.394, 7.298, 21.226], [5.98, 1.075, 16.511], [8.006, 9.856, 18.248], [3.643, 9.963, 22.32], [1.964, 7.621, 19.072], [0.144, 9.965, 22.318], [3.112, 4.445, 17.502], [3.642, 0.929, 20.929], [8.893, 5.862, 22.746], [5.388, 5.861, 22.749], [7.146, 8.706, 20.744], [3.692, 1.276, 14.085], [0.142, 6.181, 20.927], [7.259, 8.027, 18.379], [5.462, 7.39, 19.138], [1.891, 5.861, 22.742], [3.642, 6.182, 20.926], [1.889, 3.422, 22.681], [7.142, 6.182, 20.933], [7.731, 7.608, 16.411], [3.636, 3.451, 20.732], [0.14, 4.711, 22.311], [5.222, 9.856, 18.109], [0.142, 8.702, 20.741], [2.938, 9.542, 17.174], [0.014, 2.073, 17.891], [3.638, 4.711, 22.313], [5.391, 2.047, 21.22], [8.811, 1.983, 19.044], [10.366, 2.136, 15.85], [7.144, 9.964, 22.325], [5.427, 2.158, 19.128], [1.891, 2.046, 21.213], [6.762, 3.121, 15.405], [1.896, 8.673, 22.69], [8.891, 3.423, 22.685], [0.137, 3.452, 20.728], [1.253, 9.381, 16.023], [4.277, 8.229, 14.33], [3.223, 4.767, 15.548], [10.125, 10.125, 14.906], [7.14, 3.456, 20.734], [7.142, 0.932, 20.935], [8.894, 8.674, 22.698], [5.321, 4.293, 15.923], [1.323, 5.608, 15.226], [7.14, 4.712, 22.318], [7.971, 4.168, 18.685], [3.759, 8.163, 18.402], [9.733, 4.262, 17.825], [8.897, 0.616, 22.746], [6.225, 6.269, 15.796], [0.226, 7.887, 16.82], [3.092, 3.099, 14.659], [8.965, 7.321, 19.086], [7.411, 2.88, 17.289], [3.651, 8.705, 20.739], [1.289, 3.501, 11.832], [8.894, 7.301, 21.226], [4.493, 7.286, 16.542], [3.602, 1.515, 17.106], [0.057, 8.741, 18.699], [4.358, 5.997, 14.274], [9.545, 6.052, 16.314], [0.219, 1.55, 13.084], [8.324, 8.996, 14.054], [1.27, 6.095, 12.608], [0.705, 5.206, 10.109], [4.901, 5.755, 12.194]]}, "structure_after_r2SCAN": {"cell_angstrom": [10.5, 10.5, 28.0], "elements": "O O O O O Si O Si O O O O Si O Si O Si O Si O O O O Si O Si Si Si O Si O O O Si O Si Si O Si Si O O Si O O Si O Si O O O O O O O Si Si O O O O Si O O O O O O Si O O Si O Hf O O O O Hf Hf O O Hf O O Hf O O Hf O Hf O O O O O Hf O Hf O O O O O O O Hf O O O Hf Hf Hf O O Hf O Hf Hf O O O Hf Hf Hf O O O O O O Hf Hf Hf O O Hf O O O O O O Hf O O In O Dy O Dy O O In", "tags": "0001011101010110011000000001011011100000001011011100110001011111101111011222212112112211212122221211222212212112211212122211112221121112111112121111111111", "positions_angstrom": [[1.98, 3.914, 8.011], [7.871, 2.614, 8.129], [5.545, 5.747, 6.633], [5.511, 8.669, 10.63], [4.013, 0.08, 6.053], [1.57, 1.88, 11.889], [4.756, 6.142, 10.024], [0.712, 4.88, 11.684], [9.98, 6.447, 5.251], [7.939, 0.459, 14.072], [4.756, 4.007, 8.401], [6.906, 0.784, 11.573], [0.583, 4.335, 8.741], [7.45, 9.735, 9.448], [4.176, 8.957, 11.477], [0.914, 9.46, 8.99], [7.845, 2.907, 6.514], [4.594, 3.823, 11.189], [2.054, -0.042, 9.596], [8.814, 4.104, 5.993], [8.344, 1.584, 5.678], [6.611, 7.559, 8.31], [1.002, 4.284, 5.597], [5.262, 9.753, 6.669], [1.362, 9.98, 6.477], [8.335, 0.04, 6.201], [10.143, 5.045, 6.092], [0.535, 1.008, 14.558], [5.351, 8.254, 6.046], [4.882, 0.068, 16.705], [3.04, 1.456, 12.319], [2.798, 0.661, 8.304], [7.099, 5.261, 12.324], [8.082, 10.398, 10.786], [3.016, 9.538, 10.527], [9.176, 7.733, 5.89], [5.084, 4.227, 6.831], [10.095, 8.07, 7.186], [2.203, 3.553, 6.423], [0.196, 9.522, 7.542], [6.27, 3.27, 6.263], [4.989, 9.603, 8.256], [7.176, 1.378, 13.031], [9.394, 0.018, 7.456], [9.01, 1.092, 10.166], [4.635, 4.602, 9.836], [2.123, 1.965, 6.118], [1.26, 6.689, 14.02], [8.723, 9.375, 11.825], [7.987, 2.856, 13.079], [6.756, 10.362, 6.54], [8.835, 9.25, 5.272], [6.492, 7.709, 14.12], [4.446, 9.821, 12.832], [10.26, 2.956, 8.913], [2.582, 0.539, 6.705], [6.294, 7.138, 6.763], [3.975, 7.542, 12.291], [7.734, 7.048, 6.082], [5.841, 1.962, 13.815], [8.161, 3.562, 10.519], [8.204, 4.155, 12.037], [4.702, 10.003, 15.173], [10.211, 7.111, 14.211], [1.336, 1.1, 10.49], [10.331, 5.324, 7.694], [9.709, 4.73, 12.264], [2.301, 7.945, 14.431], [8.8, 2.514, 9.451], [0.717, -0.036, 17.537], [3.7, 4.014, 6.015], [6.132, 8.86, 9.166], [7.502, 5.536, 17.644], [2.302, 7.068, 21.025], [5.8, 0.385, 22.552], [0.552, 0.698, 20.726], [5.799, 3.192, 22.49], [2.148, 2.062, 18.825], [9.303, 1.818, 21.02], [7.334, 0.852, 18.096], [8.067, 4.793, 15.129], [2.3, 0.385, 22.547], [3.951, 2.741, 18.352], [2.113, 0.538, 14.831], [5.804, 8.445, 22.498], [5.803, 7.069, 21.029], [6.375, 0.928, 16.367], [8.377, 9.668, 18.068], [4.053, 9.733, 22.124], [2.352, 7.448, 18.88], [0.554, 9.735, 22.122], [3.45, 4.322, 17.388], [4.052, 0.699, 20.732], [9.302, 5.632, 22.55], [5.797, 5.631, 22.552], [7.556, 8.477, 20.547], [3.916, 1.196, 14.004], [0.552, 5.951, 20.73], [7.636, 7.838, 18.203], [5.842, 7.215, 18.95], [2.3, 5.631, 22.545], [4.052, 5.952, 20.73], [2.298, 3.192, 22.485], [7.551, 5.953, 20.737], [8.044, 7.492, 16.2], [4.045, 3.221, 20.535], [0.549, 4.481, 22.114], [5.573, 9.743, 17.975], [0.552, 8.472, 20.544], [3.279, 9.442, 17.051], [0.402, 1.97, 17.777], [4.048, 4.482, 22.116], [5.801, 1.817, 21.023], [9.196, 1.803, 18.866], [10.642, 2.031, 15.763], [7.553, 9.735, 22.128], [5.809, 1.967, 18.946], [2.301, 1.817, 21.016], [7.065, 3.019, 15.298], [2.305, 8.443, 22.494], [9.301, 3.193, 22.488], [0.547, 3.223, 20.531], [1.564, 9.304, 15.921], [4.535, 8.156, 14.24], [3.499, 4.683, 15.441], [10.405, 10.013, 14.793], [7.55, 3.226, 20.537], [7.552, 0.702, 20.738], [9.304, 8.444, 22.502], [5.624, 4.21, 15.771], [1.587, 5.52, 15.138], [7.55, 4.482, 22.121], [8.344, 4.04, 18.545], [4.137, 8.047, 18.234], [10.104, 4.118, 17.705], [9.307, 0.386, 22.549], [6.548, 6.16, 15.568], [0.545, 7.779, 16.656], [3.322, 3.031, 14.566], [9.358, 7.12, 18.883], [7.75, 2.771, 17.161], [4.061, 8.475, 20.542], [1.492, 3.478, 11.757], [9.303, 7.071, 21.03], [4.854, 7.206, 16.385], [4.0, 1.433, 16.866], [0.432, 8.586, 18.531], [4.6, 5.931, 14.186], [9.827, 5.936, 16.207], [0.438, 1.51, 13.027], [8.611, 8.853, 13.919], [1.487, 6.036, 12.531], [0.756, 5.206, 10.091], [5.127, 5.749, 12.142]]}, "notes_on_the_results": {"known_limit": "Where our DFT code holds a lanthanide's 4f shell in the core, it uses pslibrary's PAW files with an added f projector. That projector was set by agreement with VASP, so a repeat in VASP isn't wholly independent. "}, "run_times": ["melt and quench of 2 cells with the learned potential PET-MAD, 64 runs (154 atoms): 1,740 to 5,097 s each on 4 vCPUs (AMD EPYC, Intel Xeon).", "r²SCAN relaxation in our DFT code, 128 runs (154 atoms): 79 to 1,364 s each on 16 vCPUs (AMD EPYC, Intel Xeon).", "HSE06 single point in our DFT code, 4 runs (154 atoms): 399 to 471 s each on 16 vCPUs (AMD EPYC)."]}